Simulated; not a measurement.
{"formula": "CuFeF6", "space_group": "Fm-3m", "property": "phonon spectrum", "method": {"name": "harmonic phonons by finite displacements in r²SCAN+U", "program": "Our DFT code for the forces and phonopy 4.13 for the interpolation, with our own scripts for the force constants and sums", "known_error": "In our tests of r²SCAN, 11 of 136 crystals with a measured structure had an imaginary mode, and in 7 crystals whose lowest mode was at 20i to 73i cm⁻¹, VASP's lay within 9 cm⁻¹ of it."}, "notes": ["The force constants are from frozen waves at 6 distinct wavevectors, on a superlattice that is at least 15 Å across.", "The LO–TO splitting is from Born charges and ε∞ found by perturbation theory in our DFT code with PBEsol+U, on the crystal as relaxed in PBEsol+U, with a U of 7 eV on Cu and 3.5 eV on Fe, so the longitudinal modes and the highest frequency are less sure than the rest.", "The optical frequencies at Γ are without the shift of the longitudinal modes.", "The zone's boundary is listed only where a wave doubles the cell.", "The forces are those of its calculated ferrimagnetic order at 0 K.", "The dispersion's lines are in the reciprocal axes of the conventional cell, and run from Γ up to the wave that doubles the primitive cell. A point with * is interpolated, which is least sure for the lowest branches, and can make a real mode imaginary. At ζ = 0 the longitudinal modes have their shift for that direction.", "A negative frequency is an imaginary one.", "The remaining notes are on the crystal's structure and ground state.", "r²SCAN+U can choose the wrong magnetic order, or give one to a crystal that really has none."], "caution": "Some of these results are doubtful; see the notes after them.", "structure": {"cell": {"a": 7.57}, "sites": [["Cu", "4a", 0, 0, 0], ["Fe", "4b", 0.5, 0.5, 0.5], ["F", "24e", 0.2486, 0, 0]], "relaxed_in": "r²SCAN+U (U = 2.5 eV on Fe)", "starting_structure": "a calculated one from the Alexandria database"}, "values": {"has_imaginary_modes": true, "most_imaginary_frequency_cm-1": -66, "most_imaginary_at": "Γ", "highest_frequency_cm-1": 637, "optical_frequencies_at_gamma_cm-1": [-66, -66, -66, 177, 177, 177, 236, 236, 236, 268, 268, 268, 356, 356, 356, 470, 470, 550, 550, 550, 608], "highest_longitudinal_frequency_at_gamma_cm-1": 615, "frequencies_at_zone_boundary_cm-1": {"X": [-66, 85, 85, 149, 181, 183, 183, 184, 184, 192, 192, 202, 217, 217, 271, 367, 367, 390, 469, 541, 544, 546, 546, 580], "L": [103, 106, 106, 115, 115, 131, 208, 211, 215, 215, 225, 225, 269, 269, 282, 282, 311, 313, 506, 506, 524, 524, 628, 637]}, "dispersion_cm-1": {"(ζ, 0, 0)": {"ζ = 0": [-66, -66, -66, 0, 0, 0, 177, 177, 177, 236, 236, 255, 268, 268, 268, 356, 356, 356, 470, 470, 550, 550, 608, 615], "ζ = 1/4*": [-66, -35, -35, 32, 32, 94, 178, 178, 178, 234, 234, 263, 263, 269, 273, 326, 357, 357, 470, 482, 549, 549, 610, 618], "ζ = 1/2": [-66, 59, 59, 87, 87, 159, 179, 179, 179, 228, 228, 247, 247, 262, 270, 315, 362, 362, 470, 501, 548, 548, 605, 614], "ζ = 3/4*": [-66, 78, 78, 143, 143, 180, 182, 182, 185, 196, 220, 220, 222, 222, 271, 362, 365, 365, 469, 523, 546, 546, 573, 597], "ζ = 1": [-66, 85, 85, 149, 181, 183, 183, 184, 184, 192, 192, 202, 217, 217, 271, 367, 367, 390, 469, 541, 544, 546, 546, 580]}, "(ζ, ζ, 0)": {"ζ = 0": [-66, -66, -66, 0, 0, 0, 177, 177, 177, 236, 236, 255, 268, 268, 268, 356, 356, 356, 470, 470, 550, 550, 608, 615], "ζ = 1/4*": [-40, -29, 37, 45, 87, 107, 170, 178, 186, 232, 247, 256, 263, 263, 276, 324, 333, 360, 476, 487, 542, 549, 614, 624], "ζ = 1/2": [80, 87, 95, 105, 119, 167, 168, 180, 213, 219, 221, 246, 249, 260, 284, 286, 314, 371, 486, 506, 524, 546, 614, 624], "ζ = 3/4*": [38, 115, 126, 136, 140, 149, 182, 186, 188, 199, 219, 221, 227, 239, 259, 335, 349, 384, 486, 506, 538, 543, 589, 600], "ζ = 1": [-66, 85, 85, 149, 181, 183, 183, 184, 184, 192, 192, 202, 217, 217, 271, 367, 367, 390, 469, 541, 544, 546, 546, 580]}, "(ζ, ζ, ζ)": {"ζ = 0": [-66, -66, -66, 0, 0, 0, 177, 177, 177, 236, 236, 255, 268, 268, 268, 356, 356, 356, 470, 470, 550, 550, 608, 615], "ζ = 1/8*": [-55, -52, -52, 49, 49, 63, 173, 179, 179, 238, 238, 262, 265, 265, 266, 347, 347, 352, 475, 475, 548, 548, 611, 620], "ζ = 1/4*": [29, 41, 41, 90, 90, 121, 163, 185, 185, 245, 245, 256, 257, 257, 279, 326, 326, 341, 487, 487, 541, 541, 618, 629], "ζ = 3/8*": [80, 86, 86, 114, 114, 146, 170, 198, 198, 239, 241, 241, 257, 257, 296, 300, 300, 327, 499, 499, 531, 531, 625, 635], "ζ = 1/2": [103, 106, 106, 115, 115, 131, 208, 211, 215, 215, 225, 225, 269, 269, 282, 282, 311, 313, 506, 506, 524, 524, 628, 637]}}, "density_of_states": {"bin_width_cm-1": 40, "percent_of_modes": [1, 3, 10, 8, 12, 15, 11, 4, 6, 3, 0, 1, 7, 9, 2, 7], "percent_imaginary": 1.7}, "mean_frequency_cm-1": null, "zero_point_energy_meV_per_atom": null, "vibrational_entropy_J_per_K_mol_atoms": null, "isochoric_heat_capacity_J_per_K_mol_atoms": null}, "ground_state": {"method": "r²SCAN+U", "program": "our DFT code", "energy_above_hull_meV_per_atom": 19, "magnetic_order": "ferrimagnetic"}, "notes_on_the_results": {"notes": ["There are imaginary modes at 3 of the 6 wavevectors that were calculated. The lowest calculated mode is 66i cm⁻¹ at Γ. It has 100% of its kinetic energy on F. F moves furthest. So the crystal would distort at 0 K, unless zero-point motion prevents it. Heat can make such a structure stable, which harmonic phonons can't show.", "The sums over the modes don't count as values, since they need every mode to be real. With every imaginary mode, which is 1.7% of all, taken as a real one of the same size, the sums over the zone give a mean frequency of 289 cm⁻¹, a zero-point energy of 53.7 meV per atom, and at 298 K an entropy of 24.1 and a heat capacity of 20.7 J/(K·mol of atoms). The lowest gap in the spectrum runs from 390 to 469 cm⁻¹.", "The remaining notes are on the crystal's structure and ground state.", "The crystal lies 19 meV per atom above another structure of this formula, one from our own calculations in space group R-3.", "The crystal has moments on Cu, which has no U, and in our tests on such compounds the gap in r²SCAN+U was typically a third of HSE06's."]}, "run_times": {"this_property": ["Our DFT code, r²SCAN+U single point (8 atoms, 256 k-points, spin-polarised): 10 s on 4 vCPUs (AMD EPYC).", "Our DFT code, r²SCAN+U single point, 21 runs (spin-polarised): from 12 s (8 atoms, 256 k-points) to 65 s (32 atoms, 64 k-points) on 16 vCPUs (AMD EPYC), summing to 13 min.", "Our DFT code, PBEsol+U single point, 3 runs (8 atoms, spin-polarised): from 5 s (5×5×5 k-mesh) to 8 s (8×8×8 k-mesh) on 4 vCPUs (AMD EPYC), summing to 18 s.", "Our DFT code, PBEsol+U relaxation (8 atoms, 6×6×6 k-mesh, spin-polarised, 5 steps): 12 s on 4 vCPUs (AMD EPYC).", "Our DFT code, PBEsol+U single point with band energies, 4 runs (8 atoms, 7×7×7 k-mesh, spin-polarised): from 5 s (bands at 6 k-points) to 10 s (bands at 48 k-points) on 4 vCPUs (AMD EPYC), summing to 27 s.", "Our DFT code, PBEsol+U DFPT permittivity and Born charges with their ground state (8 atoms, 6×6×6 k-mesh, further k-points of its own for the field's response, spin-polarised): 35 s on 4 vCPUs (AMD EPYC).", "phonopy, phonon spectrum and thermal properties from given force constants (8 atoms): 2 s on 4 vCPUs (AMD EPYC).", "phonopy, phonon density of states from given force constants (8 atoms): 2 s on 4 vCPUs (AMD EPYC).", "phonopy, phonon dispersion from given force constants (8 atoms): 2 s on 4 vCPUs (AMD EPYC).", "Together these used 3.5 vCPU-hours."]}}